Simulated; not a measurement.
{"formula": "MnSiPO", "space_group": "Pmc2_1", "property": "effective masses", "method": {"name": "r²SCAN without spin–orbit coupling or phonons, as the bare bands' conductivity masses, averaged over each edge's carriers at 300 K", "program": "The DFT code and BoltzTraP2 26.3.1", "known_error": "We have no test on magnets, whose masses depend strongly on the functional."}, "notes": ["A carrier's mass is the harmonic mean over directions.", "The distance to the next band is the least at one k-point, among the states within 0.1 eV of the edge.", "The moments are held in their order, which a real crystal may have lost at 300 K. Another order, even of nearly the same energy, can halve or double a heavy mass.", "Coordinates of k are in the reciprocal axes of the conventional cell.", "The remaining notes are on the crystal's structure and ground state.", "The crystal's relaxation began in space group Pmc2_1 with 8 atoms in the primitive cell, and didn't keep that symmetry.", "r²SCAN can choose the wrong magnetic order, or give one to a crystal that really has none."], "caution": "Some of these results are doubtful; see the notes after them.", "structure": {"cell": {"a": 7.166, "b": 7.997, "c": 4.576}, "sites": [["Mn", "4c", 0.1845, 0.0921, 0.9958], ["Si", "2a", 0, 0.3748, 0.4109], ["Si", "2b", 0.5, 0.378, 0.4162], ["P", "4c", 0.2513, 0.2144, 0.4984], ["O", "2a", 0, 0.4416, 0.073], ["O", "2b", 0.5, 0.4377, 0.0746]], "relaxed_in": "r²SCAN", "starting_structure": "a calculated one from the Open Quantum Materials Database"}, "values": {"electron_mass_mₑ": 1.2, "electron_masses_by_direction_mₑ": {"along a": 0.59, "along c": 1.8, "along b": 5.8}, "electron_density_of_states_mass_mₑ": 2.8, "effective_density_of_conduction_states_at_300_K_per_cm3": 1.2e+20, "conduction_bottom_at": "near k = (0, 0.42, 0.33)", "distance_to_the_next_conduction_band_of_its_spin_eV": 0.05, "hole_mass_mₑ": 0.98, "hole_masses_by_direction_mₑ": {"along a": 0.38, "along c": 4.1, "along b": 4.5}, "hole_density_of_states_mass_mₑ": 2.4, "effective_density_of_valence_states_at_300_K_per_cm3": 9.3e+19, "valence_top_at": "near k = (0.5, 0.42, 0.11)", "distance_to_the_next_valence_band_of_its_spin_eV": 0.51}, "ground_state": {"method": "r²SCAN", "program": "dft", "energy_above_hull_meV_per_atom": 342, "magnetic_order": "antiferromagnetic"}, "notes_on_the_results": {"notes": ["The gap of these bands, 0.26 eV, is well under HSE06's, 0.46, but HSE06 can overstate the gaps of such compounds, so either may be the nearer.", "The real crystal may be a metal, without these band edges.", "The remaining notes are on the crystal's structure and ground state.", "Against the structure on which the magnetic orders were first compared, the lowest one's relaxation strains the crystal by up to 2.9% and shifts atoms by up to 0.46 Å.", "Without a U, the gap in r²SCAN of a compound with moments on an open d shell can be several times too narrow."]}, "run_times": {"this_property": ["r²SCAN single point with band energies, 7 runs (16 atoms, 144 k-points, spin-polarised): from 28 s (bands at 2 k-points) to 59 s (bands at 320 k-points) on 16 vCPUs (AMD EPYC), summing to 5.1 min.", "BoltzTraP2, band interpolation and Boltzmann transport (16 atoms, 8 bands, 652 irreducible k-points): 37 s on 4 vCPUs (AMD EPYC).", "Together these used 85 vCPU-minutes."]}}